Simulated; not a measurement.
{"formula": "CsEuZnO3", "space_group": "Cmcm", "property": "relaxed structure and formation energy", "method": {"name": "r²SCAN", "program": "dft", "known_error": "On oxides and halides in our tests, it missed measured formation enthalpies by 0.07 eV per atom and volumes by 1% on average. Its competing phases and elements may have used any of our builds. Put on one zero, their energies agreed within 0.13 meV per atom in nine of ten, but about one magnetic run in fifty ended in another state."}, "notes": ["A learned potential took the relaxation's first steps, and DFT finished it. No distortion of lower symmetry was looked for, except any that an order of spins or orbitals brings, so the crystal may be unstable against one.", "The hull is built from a list of measured and predicted phases of these elements, in the same method. Most of those were relaxed by a learned potential and then loosely by DFT, which in a few left the potential's cell as it was.", "A label such as O1 counts that element's sites, in the structure's order.", "Our list of phases has no other structure of this formula, so none was compared.", "r²SCAN puts Eu's filled 4f levels too high, which narrows the gap of a compound of divalent Eu or closes it, and its volume can be 5% too small. It also binds trivalent Eu too weakly, by about 0.6 eV for each Eu atom beyond its usual error, in our test against measurement.", "Beside the open 4f shell of trivalent Ce, Eu or Yb, the gap in r²SCAN usually opens at the 4f levels, and was 4 to 8 times too narrow in our tests on five oxides.", "r²SCAN can choose the wrong magnetic order, or give one to a crystal that really has none."], "caution": "Some of these results are doubtful; see the notes after them.", "structure": {"cell": {"a": 3.621, "b": 13.175, "c": 9.45}, "sites": [["Cs", "4c", 0, 0.2684, 0.25], ["Eu", "4a", 0, 0, 0], ["Zn", "4c", 0, 0.5429, 0.25], ["O", "4c", 0, 0.9652, 0.25], ["O", "8f", 0, 0.3982, 0.5648]], "relaxed_in": "r²SCAN", "before_relaxation": {"source": "a calculated one, made by putting other elements into a structure from the Materials Project or the Crystallography Open Database and relaxing it with the learned potential PET-OMat", "space_group": "Cmcm", "cell": {"a": 3.662, "b": 13.519, "c": 9.484}, "sites": [["Cs", "4c", 0, 0.2717, 0.25], ["Eu", "4a", 0, 0, 0], ["Zn", "4c", 0, 0.5452, 0.25], ["O", "4c", 0, 0.9656, 0.25], ["O", "8f", 0, 0.3982, 0.5621]]}}, "values": {"formation_energy_eV_per_atom": -2.171, "energy_above_hull_meV_per_atom": 17, "cohesive_energy_eV_per_atom": 4.31, "band_gap_eV": 0.42, "gap_is_direct": false, "least_direct_gap_eV": 0.6, "density_g_per_cm3": 5.87, "volume_Å3_per_atom": 18.79, "magnetic_order": "ferromagnetic", "kind_of_order_is_decided_in_this_method": false, "net_moment_μB_per_formula_unit": 6.0, "dimensions_of_bonding": 3, "is_polar": false, "nearest_neighbours_Å": {"Zn–O": 1.91, "Eu–O": 2.33, "Cs–O": 3.16}, "neighbours": {"Cs": "8 O (2 at 3.16, 4 at 3.34 and 2 at 3.43 Å) [1 more O at 3.99 Å]", "Eu": "6 O (4 at 2.33 and 2 at 2.41 Å) [EuO₆ octahedron, angles 78 to 102°]", "Zn": "4 O (2 at 1.91 and 2 at 2.08 Å) [ZnO₄ tetrahedron, angles 102 to 132°]", "O1": "2 Zn at 2.08 Å (121° apart), 2 Eu at 2.41 Å and 2 Cs at 3.16 Å", "O2": "1 Zn at 1.91 Å, 2 Eu at 2.33 Å and 3 Cs (2 at 3.34 and 1 at 3.43 Å)"}, "shortest_distances_of_other_pairs_Å": {"Eu–Zn": 3.03, "Cs–Zn": 3.48, "Cs–Cs": 3.62, "Eu–Eu": 3.62, "Zn–Zn": 3.62}, "lowest_mixture_of_other_formulas": [{"formula": "CsEuO2", "space_group": "P6_3/mmc", "share_of_atoms": 0.667, "formation_energy_eV_per_atom": -2.463, "structure_is_by_analogy": true}, {"formula": "ZnO", "space_group": "P6_3mc", "share_of_atoms": 0.333, "formation_energy_eV_per_atom": -1.636, "structure_is_from": "the Materials Project"}], "energy_above_that_mixture_meV_per_atom": 17}, "notes_on_the_results": {"notes": ["The lowest orders that were compared lie within 1 meV per magnetic atom of each other, so in this method the crystal would order only below about 10 K, if at all, unless other pairs of spins couple more strongly.", "Through its 6 O, Eu shares edges with 2 Eu and 4 Zn, and corners with 2 Eu (Eu–O–Eu 158°). Through its 4 O, Zn shares edges with 4 Eu, and corners with 2 Zn (Zn–O–Zn 121°). That count leaves out Cs.", "The formation energy is relative to bcc Cs, distorted bcc Eu (antiferromagnetic in r²SCAN), hcp Zn and O₂ molecules.", "Its Eu has a moment of about 6 μB, which marks it as trivalent, or nearly so. The real trivalent ion has no moment in its ground state, since its orbital moment, which is left out here, cancels its spin. r²SCAN also puts its one empty majority-spin 4f level at or just above the Fermi level, which closes any real gap or makes it far too narrow.", "The magnetic order is undecided, since the lowest states are too close to rank with confidence.", "The band gap is indirect, from Γ to a point near k = (0.46, 0.01, 0.31). Both edges of the gap belong to the majority spin. The least direct gap within one spin lies at the zone-boundary point k = (0, 1, 0). Here k is in the reciprocal axes of the conventional cell."]}, "run_times": {"relaxation_and_ground_state": ["r²SCAN single point, 7 runs (12 atoms, spin-polarised): from 17 s (81 k-points, light settings) to 52 s (160 k-points) on 4 vCPUs (Intel Xeon), summing to 3.3 min.", "r²SCAN single point, 11 runs (spin-polarised): from 7 s (24 atoms, 40 k-points, light settings) to 35 s (24 atoms, 80 k-points) on 16 vCPUs, summing to 3.5 min.", "r²SCAN relaxation (12 atoms, 96 k-points, spin-polarised, 7 steps): 31 s on 16 vCPUs (Intel Xeon).", "r²SCAN single point with band energies, 2 runs (12 atoms, 160 k-points, spin-polarised): 10 s (bands at 31 k-points) and 25 s (bands at 123 k-points) on 16 vCPUs.", "Together these used 86 vCPU-minutes."]}}